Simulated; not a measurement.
{"material": "amorphous SiO₂/largely crystalline HfO₂ with an oxide layer of 50% Ag and 50% Ba", "family": "dipole layers between amorphous silica and largely crystalline hafnia", "design": {"dopant": "Ag", "codopant": "Ba", "share": 50}, "added_cations_1e14_per_cm2": {"Ag": 3.63, "Ba": 3.63}, "method": "Learned potentials made this structure. NEP89 quenched the two films, and PET-MAD relaxed them, and then, with every mass set to 25 u, melted the middle of the stack at 5000 K, held it at 3200 K for 4.5 ps, cooled it to 1400 K in 9 ps and then to 100 K, and relaxed it. r²SCAN at 500 eV (PAW, Γ point, dipole correction) then relaxed it for up to 12 steps, towards 0.12 eV/Å. Atoms tagged 0 stayed where the potentials put them, and those tagged 2 moved as one body. The undoped stacks' and crystalline oxides' values were calculated beforehand in the DFT code, with the same PAW files. A threshold shift is the vacuum step of a blank, which is the same stack with a layer of HfO₂, less this stack's.", "check_against_measurements": "This method missed its check: for six elements, differences between mean shifts were 0.32 V off, where 0.25 was allowed and predicting no change gives 0.44. That supports a large change's direction, and not its size. The other quantities are unchecked. No measured shift was compared for Ag. No measured shift was compared for Ba.", "limits": "There is no silicon channel, gate metal or fixed charge, and the layer was put at the interface by hand. The potentials have no explicit long-range electrostatics. PET-MAD's energies favour large dipoles more than r²SCAN's do, so it probably exaggerates differences between layers. The slab's free faces can set its gap. The melt's height is fixed by an assumed volume for each oxide, which the added thickness mostly repeats.", "note": "This is one small glass. Its step scatters from glass to glass by 0.6 to 1.2 V, depending on the layer, so only the mean of many is a prediction. A state's shares are as the DFT code divides it among the atoms, and another division would give other shares.", "zero_of_the_shifts": "The blank only adds HfO₂ to HfO₂, which should shift nothing, yet its vacuum step lies 0.26 ± 0.05 V from that of the stack with no layer, for an unknown cause. So the zero of these shifts is unsure by about that much, and those from the blank were mostly more negative than the measured ones.", "threshold_shift_of_all_cells_V": {"mean": -1.157, "standard_error": 0.089, "cells": 121, "mean_from_the_stack_with_no_layer": -0.899}, "r2SCAN": {"vacuum_step_hafnia_less_silica_eV": 0.207, "slab_gap_eV": 2.958, "highest_filled_state_shares": {"O": 0.58, "Si": 0.0, "Hf": 0.03, "Ba": 0.02, "Ag": 0.37}, "lowest_empty_state_shares": {"O": 0.51, "Si": 0.07, "Hf": 0.01, "Ba": 0.04, "Ag": 0.36}, "threshold_shift_V": -1.867, "largest_force_left_eV_per_angstrom": 0.095, "dopants": {"Ag": {"effective_coordination_number": 2.2, "oxygen_bond_angstrom": 2.203, "share_of_its_oxygens_on_Si": 0.38, "share_of_its_oxygens_on_Hf": 0.62}, "Ba": {"effective_coordination_number": 4.68, "oxygen_bond_angstrom": 2.654, "share_of_its_oxygens_on_Si": 0.29, "share_of_its_oxygens_on_Hf": 0.71}}, "Si_O_Si_bridges": 46, "oxygens_on_one_Si": 4, "O_O_bonds": 0}, "structure_from_the_learned_potentials": {"cell_angstrom": [10.5, 10.5, 29.0], "elements": "O O O O O O Si O O O O Si O Si O O O O O O Si Si O O O Si O O Si Si O O Si O O O Si Si O O O Si O Si O Si O O O O O Si Si Si O O Si Si O Si O Si O Si O O O Si O O O Si O Hf Hf O O Hf O Hf Hf O O Hf O O Hf O O O O O Hf Hf Hf O O O O O O Hf O Hf O O O Hf O Hf O Hf Hf Hf O O Hf O O O O O O Hf O O O O O O O O Hf O O O Hf Hf O O Hf Hf O O O Ba Ag Ba O Ba O Ag O Ag O Ba O Ag", "tags": "01110010100100101010101110010100001011001011010001100111001001001101110112221122112222222111111122212222122211122111112121111222112112212122211111111111111111", "positions_angstrom": [[5.513, 0.102, 5.498], [9.721, 0.735, 9.866], [10.456, 6.462, 12.094], [6.338, 6.734, 10.069], [1.048, 9.253, 6.262], [4.401, 6.578, 8.386], [4.338, 3.601, 9.654], [0.268, 1.223, 5.457], [5.852, 1.083, 12.396], [9.171, 1.807, 7.443], [7.974, 6.078, 5.329], [4.464, 1.961, 12.307], [6.774, 4.021, 6.307], [9.333, 6.546, 8.071], [8.26, 0.181, 11.961], [2.059, 8.61, 8.575], [9.891, 8.838, 10.894], [5.366, 3.629, 8.389], [9.374, 6.563, 9.688], [2.837, 3.448, 8.949], [5.229, 7.606, 9.293], [8.251, 4.642, 6.107], [4.573, 4.907, 10.599], [8.127, 7.305, 12.024], [3.155, 0.945, 12.627], [6.03, 10.327, 8.512], [4.247, 4.987, 6.344], [6.478, 0.187, 10.003], [10.263, 1.562, 8.596], [2.581, 8.448, 10.106], [8.074, 7.434, 7.516], [4.642, 2.486, 6.09], [9.298, 1.867, 5.823], [9.106, 3.44, 5.385], [0.383, 0.391, 12.294], [2.879, 0.58, 5.997], [6.676, 10.471, 11.596], [1.513, 5.963, 11.852], [4.71, 0.629, 7.971], [7.489, 8.835, 5.402], [1.701, 1.968, 10.78], [4.408, 0.924, 6.381], [2.034, 7.121, 10.824], [1.892, 0.648, 11.658], [7.22, 0.104, 7.459], [5.99, 5.525, 11.171], [5.75, 8.758, 8.275], [9.016, 5.047, 7.497], [2.831, 7.26, 6.441], [2.152, 5.838, 13.29], [2.151, 9.82, 10.817], [1.318, 0.357, 6.377], [1.547, 7.996, 7.168], [1.563, 3.338, 9.961], [9.28, 9.354, 15.552], [1.416, 4.589, 10.948], [7.268, 7.373, 6.082], [4.265, 6.544, 6.764], [6.179, 9.016, 12.035], [5.257, 3.793, 6.776], [1.049, 0.831, 7.914], [6.75, 7.689, 12.787], [5.643, 7.14, 6.122], [7.098, 10.354, 5.847], [4.428, 2.374, 10.721], [4.186, 8.379, 10.252], [0.276, 7.023, 7.45], [9.69, 10.4, 11.261], [4.541, 2.979, 13.505], [0.16, 3.089, 9.126], [8.124, 0.929, 5.185], [9.446, 7.296, 11.148], [4.201, 2.375, 18.529], [0.38, 1.912, 23.384], [0.381, 7.167, 23.382], [5.633, 3.066, 23.806], [5.998, 8.052, 16.64], [5.622, 3.821, 18.256], [9.134, 8.317, 23.807], [9.131, 9.752, 22.279], [0.357, 0.495, 19.669], [2.166, 9.942, 20.155], [2.126, 8.315, 23.809], [7.38, 7.169, 23.388], [7.38, 0.663, 21.798], [3.88, 0.663, 21.796], [2.131, 4.502, 22.286], [5.631, 8.317, 23.815], [9.131, 5.875, 23.756], [1.86, 1.907, 19.399], [5.652, 3.743, 16.258], [2.201, 4.725, 20.122], [5.425, 8.828, 18.42], [1.94, 8.495, 18.037], [7.562, 0.626, 19.521], [1.979, 7.245, 19.867], [7.384, 3.389, 21.991], [3.881, 5.914, 21.801], [0.384, 5.906, 21.803], [7.413, 5.022, 18.074], [0.382, 3.38, 21.994], [3.88, 7.165, 23.387], [5.628, 0.625, 23.753], [2.13, 9.75, 22.277], [0.64, 10.049, 17.992], [0.38, 8.63, 21.984], [2.133, 5.873, 23.757], [5.632, 4.506, 22.282], [3.809, 7.6, 18.215], [3.66, 0.788, 19.663], [8.97, 3.022, 16.294], [5.63, 9.754, 22.283], [9.134, 4.504, 22.285], [8.911, 3.522, 18.152], [3.865, 10.159, 18.037], [2.178, 2.92, 16.386], [2.248, 3.563, 18.275], [5.614, 10.299, 20.052], [2.129, 3.062, 23.814], [9.421, 1.689, 18.888], [3.881, 3.388, 21.997], [3.798, 4.929, 18.102], [7.162, 9.981, 17.916], [3.758, 6.192, 19.707], [0.688, 6.99, 17.702], [9.13, 0.622, 23.751], [3.882, 8.637, 21.998], [0.38, 0.656, 21.799], [5.575, 4.797, 20.125], [9.145, 7.18, 19.558], [7.38, 5.916, 21.803], [7.03, 2.451, 18.829], [7.53, 6.146, 19.767], [9.131, 3.065, 23.811], [5.629, 5.875, 23.755], [5.855, 7.372, 19.712], [7.381, 1.919, 23.38], [0.324, 6.06, 19.532], [7.38, 8.637, 21.996], [2.129, 0.62, 23.75], [3.88, 1.915, 23.382], [7.374, 9.417, 15.785], [9.112, 10.017, 20.208], [5.76, 6.403, 12.556], [6.671, 0.587, 15.174], [7.157, 3.035, 14.283], [2.464, 4.289, 14.744], [0.224, 7.244, 15.186], [0.328, 4.343, 18.241], [4.258, 1.405, 15.825], [7.095, 4.405, 11.399], [4.038, 8.104, 15.564], [7.017, 7.994, 14.311], [5.75, 5.924, 16.089], [9.062, 4.653, 20.157], [0.076, 0.979, 15.938], [2.079, 8.709, 16.005], [8.683, 3.927, 10.076]]}, "structure_after_r2SCAN": {"cell_angstrom": [10.5, 10.5, 29.0], "elements": "O O O O O O Si O O O O Si O Si O O O O O O Si Si O O O Si O O Si Si O O Si O O O Si Si O O O Si O Si O Si O O O O O Si Si Si O O Si Si O Si O Si O Si O O O Si O O O Si O Hf Hf O O Hf O Hf Hf O O Hf O O Hf O O O O O Hf Hf Hf O O O O O O Hf O Hf O O O Hf O Hf O Hf Hf Hf O O Hf O O O O O O Hf O O O O O O O O Hf O O O Hf Hf O O Hf Hf O O O Ba Ag Ba O Ba O Ag O Ag O Ba O Ag", "tags": "01110010100100101010101110010100001011001011010001100111001001001101110112221122112222222111111122212222122211122111112121111222112112212122211111111111111111", "positions_angstrom": [[5.513, 0.102, 5.498], [9.719, 0.72, 9.85], [10.467, 6.454, 12.078], [6.331, 6.703, 10.031], [1.048, 9.253, 6.262], [4.401, 6.578, 8.386], [4.334, 3.584, 9.646], [0.268, 1.223, 5.457], [5.799, 1.04, 12.368], [9.171, 1.807, 7.443], [7.974, 6.078, 5.329], [4.452, 1.963, 12.256], [6.774, 4.021, 6.307], [9.333, 6.546, 8.071], [8.249, 0.208, 11.942], [2.059, 8.61, 8.575], [9.873, 8.836, 10.909], [5.366, 3.629, 8.389], [9.388, 6.56, 9.676], [2.837, 3.448, 8.949], [5.226, 7.607, 9.292], [8.251, 4.642, 6.107], [4.55, 4.888, 10.59], [8.115, 7.224, 11.97], [3.127, 0.976, 12.62], [6.03, 10.327, 8.512], [4.247, 4.987, 6.344], [6.494, 0.217, 9.981], [10.263, 1.562, 8.596], [2.581, 8.464, 10.1], [8.074, 7.434, 7.516], [4.642, 2.486, 6.09], [9.298, 1.867, 5.823], [9.106, 3.44, 5.385], [0.372, 0.402, 12.276], [2.879, 0.58, 5.997], [6.671, 10.47, 11.574], [1.523, 5.975, 11.807], [4.71, 0.629, 7.971], [7.489, 8.835, 5.402], [1.673, 1.982, 10.768], [4.408, 0.924, 6.381], [2.002, 7.135, 10.768], [1.881, 0.662, 11.645], [7.22, 0.104, 7.459], [5.971, 5.509, 11.144], [5.75, 8.758, 8.275], [9.016, 5.047, 7.497], [2.831, 7.26, 6.441], [2.224, 5.884, 13.206], [2.153, 9.841, 10.8], [1.318, 0.357, 6.377], [1.547, 7.996, 7.168], [1.555, 3.348, 9.946], [9.324, 9.476, 15.332], [1.388, 4.606, 10.907], [7.268, 7.373, 6.082], [4.265, 6.544, 6.764], [6.212, 8.982, 11.926], [5.257, 3.793, 6.776], [1.049, 0.831, 7.914], [6.755, 7.674, 12.73], [5.643, 7.14, 6.122], [7.098, 10.354, 5.847], [4.428, 2.324, 10.658], [4.183, 8.379, 10.249], [0.276, 7.023, 7.45], [9.676, 10.402, 11.258], [4.542, 3.057, 13.371], [0.156, 3.091, 9.106], [8.124, 0.929, 5.185], [9.453, 7.284, 11.141], [4.225, 2.511, 18.33], [0.389, 2.074, 23.15], [0.389, 7.329, 23.148], [5.642, 3.227, 23.571], [6.057, 8.155, 16.502], [5.638, 3.957, 18.038], [9.143, 8.478, 23.573], [9.14, 9.914, 22.044], [0.367, 0.653, 19.431], [2.172, 10.08, 19.912], [2.134, 8.476, 23.574], [7.389, 7.33, 23.153], [7.388, 0.824, 21.563], [3.888, 0.824, 21.561], [2.139, 4.663, 22.051], [5.64, 8.478, 23.58], [9.14, 6.036, 23.522], [1.881, 2.06, 19.221], [5.657, 3.847, 16.048], [2.212, 4.875, 19.896], [5.448, 8.972, 18.241], [1.984, 8.668, 17.856], [7.58, 0.791, 19.314], [2.006, 7.392, 19.646], [7.392, 3.551, 21.757], [3.889, 6.076, 21.566], [0.392, 6.067, 21.568], [7.424, 5.175, 17.832], [0.391, 3.541, 21.759], [3.888, 7.326, 23.152], [5.636, 0.786, 23.518], [2.138, 9.911, 22.043], [0.699, 10.23, 17.748], [0.389, 8.791, 21.75], [2.142, 6.034, 23.523], [5.641, 4.667, 22.047], [3.845, 7.745, 18.001], [3.667, 0.932, 19.452], [9.017, 3.224, 16.055], [5.639, 9.915, 22.049], [9.143, 4.665, 22.05], [8.932, 3.684, 17.928], [3.882, 10.296, 17.829], [2.165, 2.939, 16.235], [2.264, 3.698, 18.089], [5.631, 10.459, 19.833], [2.137, 3.223, 23.579], [9.45, 1.83, 18.598], [3.89, 3.549, 21.762], [3.806, 5.063, 17.869], [7.193, 10.122, 17.722], [3.787, 6.332, 19.475], [0.696, 7.184, 17.506], [9.138, 0.784, 23.517], [3.89, 8.798, 21.764], [0.388, 0.817, 21.565], [5.586, 4.941, 19.888], [9.15, 7.332, 19.345], [7.388, 6.077, 21.569], [7.069, 2.612, 18.613], [7.54, 6.295, 19.536], [9.14, 3.226, 23.576], [5.637, 6.036, 23.521], [5.865, 7.517, 19.528], [7.39, 2.08, 23.146], [0.34, 6.221, 19.31], [7.388, 8.798, 21.762], [2.138, 0.782, 23.515], [3.888, 2.076, 23.147], [7.433, 9.523, 15.658], [9.129, 10.19, 19.972], [5.75, 6.398, 12.513], [6.716, 0.668, 15.016], [7.186, 3.127, 14.16], [2.486, 4.311, 14.628], [0.298, 7.375, 15.036], [0.355, 4.503, 18.014], [4.275, 1.465, 15.701], [7.074, 4.379, 11.34], [4.109, 8.194, 15.355], [7.06, 8.025, 14.226], [5.832, 6.037, 15.87], [9.072, 4.802, 19.912], [0.091, 1.14, 15.735], [2.162, 8.849, 15.812], [8.68, 3.915, 10.06]]}, "run_times": ["melt and quench of 2 cells with the learned potential PET-MAD, 64 runs (158 atoms): 1,926 to 5,491 s each on 4 vCPUs (AMD EPYC, Intel Xeon).", "r²SCAN relaxation, 122 runs (158 atoms): 113 to 1,238 s each on 16 vCPUs (AMD EPYC, Intel Xeon).", "HSE06 single point, 3 runs (158 atoms): 436 to 869 s each on 16 vCPUs (AMD EPYC, Intel Xeon)."]}